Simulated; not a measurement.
{"formula": "Ag2Mo2O7", "space_group": "P-1", "property": "point defect", "of": {"defect": "Nb on Mo's site", "site": ["Mo", "2i", 0.2408, 0.7295, 0.0433]}, "method": {"name": "HSE06 supercell at one k-point, with the atoms held where r²SCAN left them after a search in PBEsol, and corrected for its size", "program": "VASP 6.6.1, with our DFT code for the band gap and the permittivities, and pydefect 0.10.1 for the correction"}, "notes": ["Charges from +1 to −1 were calculated, in a supercell of 88 atoms whose images lie 10.0 Å apart. There, at one mean-value k-point, away from Γ, VASP relaxed eleven defect structures with PBEsol, and then, with r²SCAN, the best at each charge that the defect held. A relaxation stops, often at its first step in the second functional, once it is predicted to gain under 4 meV more in the first or 8 meV in the second, and that gain is counted. One that runs out of steps may have up to 50 meV left. The size correction (after Kumagai and Oba) uses a static permittivity of 10 to 24 by axis. Of two sites it is on the one that is lowest at a charge of −1, by 0.24 eV in PBEsol. Its other charges were started only there, and on another site its levels may differ.", "VASP then ran HSE06 on four of the defect's structures and on the perfect cell, with the atoms held. Those are the states that were stable in r²SCAN or might become so, with any other spin that lay lowest in PBEsol but that neither of the two could hold, and the hybrid hasn't tested any other charge. The valence-band top is the perfect cell's highest level, moved by r²SCAN's step from its k-point to the true top, and the gap of 3.1 eV is HSE06's by our DFT code.", "Where Nb has a partly filled d or f shell, its levels are less sure, since its structures and spins come from semilocal functionals, and a hybrid too can misplace such a shell.", "Only the nearest neighbours are listed, so longer bonds may be left out.", "In such a compound of Mo, HSE06's gap may be too wide as well as too narrow, and the levels' depths err with it.", "The remaining notes are on the crystal's structure and ground state.", "r²SCAN puts Cu's and Ag's filled d levels too high, so such a compound's gap is typically 0.8 to 1.5 eV too narrow, and can close."], "caution": "Some of these results are doubtful; see the notes after them.", "structure": {"cell": {"a": 6.07, "b": 7.523, "c": 7.672, "alpha": 111.51, "beta": 92.5, "gamma": 113.14}, "sites": [["Ag", "2i", 0.2061, 0.2135, 0.2255], ["Ag", "2i", 0.2266, 0.7286, 0.5428], ["Mo", "2i", 0.2408, 0.7295, 0.0433], ["Mo", "2i", 0.3293, 0.3247, 0.7472], ["O", "2i", 0.075, 0.3789, 0.8928], ["O", "2i", 0.1388, 0.7502, 0.8383], ["O", "2i", 0.1669, 0.0537, 0.6667], ["O", "2i", 0.2501, 0.3902, 0.5647], ["O", "2i", 0.3571, 0.6409, 0.2682], ["O", "2i", 0.374, 0.9904, 0.2174], ["O", "2i", 0.4955, 0.3347, 0.0329]], "relaxed_in": "r²SCAN", "starting_structure": "a measured one from the Crystallography Open Database"}, "values": {"host_band_gap_eV": 3.08, "stable_charges": [0, -1], "transition_levels": [{"charges": "0/-1", "above_valence_band_eV": 0.62, "below_conduction_band_eV": 2.47}]}, "ground_state": {"method": "r²SCAN", "program": "our DFT code", "energy_above_hull_meV_per_atom": 0, "magnetic_order": "none"}, "notes_on_the_results": {"notes": ["As the Fermi level rises through the gap, the defect's charge goes from 0 to −1. (0/−1) lies 0.62 eV above the valence-band top and 2.47 eV below the conduction-band bottom. No positive state was found to be stable in the gap (though the crossing (+1/0) lies only 0.06 eV inside the valence band).", "Counting from the valence-band top, the study from r²SCAN's energies, in the same gap, has (0/−1) at 0.91 eV.", "At a charge of −1, it has 4 O at 1.84 to 2.02 Å, where Mo had 4 O at 1.74 to 1.93 Å. At a charge of 0, with one unpaired electron and 48% of the atoms' spin on one Ag, it has 5 O at 1.82 to 2.22 Å, where Mo had 5 O at 1.74 to 2.24 Å.", "At a charge of 0, HSE06 leaves a force of 1.2 eV/Å, net of any in the perfect cell, on an atom, so that state might gain up to some tenths of an eV by relaxing.", "Another form of this crystal is 2 meV per atom lower, so this one may be unstable to a distortion that this supercell can't hold."], "on_the_method": {"known_error": "Only two deep acceptors' levels were checked, which were 0.06 and 0.13 eV deeper than measured."}}, "run_times": {"this_property": ["Our DFT code, r²SCAN single point (22 atoms, 36 k-points): 15 s on 4 vCPUs (AMD EPYC).", "Our DFT code, HSE06 single point with band energies (22 atoms, 36 k-points, bands at 2 k-points): 2.8 min on 16 vCPUs (AMD EPYC).", "Our DFT code, r²SCAN single point with band energies (22 atoms, 64 k-points, bands at 4 k-points): 10 s on 16 vCPUs (AMD EPYC).", "Our DFT code, r²SCAN DFPT Γ-point phonons, permittivity and Born charges with their ground state (22 atoms, 64 k-points, further k-points of its own for the field's response): 92 s on 16 vCPUs (AMD EPYC).", "pydefect, finite-size charge corrections, 21 runs: 2 to 5 s each on 4 vCPUs, summing to 68 s.", "Its runs, timed or not, include those on the perfect crystal, and the semilocal search for the defect's structures."]}}